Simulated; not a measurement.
{"formula": "Sc2Zn3Ge", "space_group": "Fmmm", "property": "magnetic moments under pressure", "method": {"name": "r²SCAN, from cells of slightly less and more volume with the shape and atoms relaxed, at 0 K", "program": "dft", "known_error": "In our tests of r²SCAN on three strongly magnetic metals, the net moment's fall with pressure was within 12% of the measured one in two of them, but three times too small in YFe₂, and in 29 crystals whose d ln m/d ln V was 1 or more, another meta-GGA found no magnetic order in half, and typically differed by a factor of two in the rest."}, "caution": "Some of these results are doubtful; see the notes after them.", "structure": {"cell": {"a": 6.521, "b": 8.532, "c": 14.752}, "sites": [["Sc", "8f", 0.25, 0.25, 0.25], ["Sc", "8g", 0.2478, 0, 0], ["Zn", "8i", 0, 0, 0.165], ["Zn", "16m", 0, 0.2491, 0.0822], ["Ge", "8i", 0, 0, 0.3337]], "relaxed_in": "r²SCAN", "starting_structure": "a calculated one from the Alexandria database"}, "values": {"log_moment_slope_with_log_volume": 0.45, "hydrostatic_bulk_modulus_GPa": 89.2}, "ground_state": {"method": "r²SCAN", "program": "dft", "energy_above_hull_meV_per_atom": 49, "magnetic_order": "ferromagnetic", "kind_of_order_is_decided_in_this_method": false}, "notes_on_the_results": {"notes": ["With 2% less and more volume (steps of 0.02 in ln V), and the shape and atoms relaxed, in the same magnetic order, the pressure changes by +1.86 and −1.71 GPa, which is a bulk modulus of 89.2 GPa. Each 1% of volume changes a by 0.51%, b by 0.24% and c by 0.25%.", "The integral of the spin density's size, which is 0.09 μB per atom, changes by −0.80% when squeezed and by +0.99% when stretched, so d ln m/d ln V is 0.45. The net moment changes by −0.003 and +0.004 μB per formula unit.", "Its elastic constants didn't settle whether the structure is mechanically stable, and these results are for it with its symmetry kept.", "The remaining notes are on the crystal's structure and ground state.", "The magnetic order is undecided, since the lowest states are too close to rank with confidence. DFT often gives a metal weak moments that the real one lacks, so this one's may not be real."]}, "run_times": {"this_property": ["r²SCAN relaxation in a fixed cell, 6 runs (12 atoms, 504 k-points, spin-polarised): from 23 s to 1.9 min (both of those: 2 steps) on 16 vCPUs, summing to 5.3 min."]}}